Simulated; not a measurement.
{"formula": "Rb2Si2O5", "space_group": "C2/c", "property": "phonon spectrum", "method": {"name": "harmonic phonons by finite displacements in r²SCAN", "program": "Our DFT code for the forces and phonopy 4.13 for the interpolation, with our own scripts for the force constants and sums", "known_error": "In our tests of r²SCAN, 11 of 136 crystals with a measured structure had an imaginary mode, and in 7 crystals whose lowest mode was at 20i to 73i cm⁻¹, VASP's lay within 9 cm⁻¹ of it."}, "notes": ["The force constants are from frozen waves at 6 distinct wavevectors, on a superlattice that is at least 13 Å across.", "The LO–TO splitting is from Born charges and ε∞ found by perturbation theory in our DFT code with r²SCAN.", "The optical frequencies at Γ are without the shift of the longitudinal modes.", "The zone's boundary is listed only where a wave doubles the cell.", "A negative frequency is an imaginary one.", "Wavevectors q are in the reciprocal axes of the conventional cell.", "The remaining notes are on the crystal's structure and ground state.", "The gap in r²SCAN is typically 20 to 30% too narrow, by our tests."], "caution": "Some of these results are doubtful; see the notes after them.", "structure": {"cell": {"a": 10.142, "b": 8.417, "c": 14.752, "beta": 89.79}, "sites": [["Rb", "8f", 0.0799, 0.1132, 0.1038], ["Rb", "8f", 0.1512, 0.4004, 0.5727], ["Si", "8f", 0.1142, 0.2056, 0.8191], ["Si", "8f", 0.1394, 0.4122, 0.2941], ["O", "4e", 0, 0.3482, 0.25], ["O", "4e", 0, 0.8632, 0.25], ["O", "8f", 0.0814, 0.1684, 0.9211], ["O", "8f", 0.1307, 0.3943, 0.7959], ["O", "8f", 0.1683, 0.3349, 0.3888], ["O", "8f", 0.2466, 0.3767, 0.2127]], "relaxed_in": "r²SCAN", "starting_structure": "a calculated one from the Materials Project"}, "values": {"has_imaginary_modes": true, "most_imaginary_frequency_cm-1": -36, "most_imaginary_at": "Γ", "highest_frequency_cm-1": 1178, "optical_frequencies_at_gamma_cm-1": [-36, -29, 27, 39, 42, 49, 50, 53, 54, 57, 60, 61, 66, 68, 71, 81, 81, 86, 87, 88, 88, 92, 94, 98, 100, 104, 104, 109, 109, 109, 110, 115, 116, 126, 135, 144, 146, 181, 188, 209, 211, 211, 213, 236, 241, 267, 267, 293, 294, 294, 297, 336, 339, 348, 350, 354, 355, 368, 369, 385, 386, 386, 387, 402, 402, 436, 437, 444, 444, 475, 476, 501, 504, 504, 514, 635, 639, 652, 653, 663, 664, 724, 724, 747, 747, 964, 965, 988, 988, 1003, 1003, 1041, 1046, 1048, 1048, 1049, 1053, 1098, 1099, 1106, 1122, 1123, 1139, 1140, 1164], "highest_longitudinal_frequency_at_gamma_cm-1": 1178, "frequencies_at_zone_boundary_cm-1": {"q = (0, 0, 1/2)": [-32, -32, 18, 18, 26, 26, 43, 43, 53, 53, 54, 54, 61, 61, 65, 65, 70, 70, 74, 74, 81, 81, 88, 88, 90, 90, 94, 94, 101, 101, 108, 108, 112, 112, 119, 119, 144, 144, 155, 155, 185, 185, 209, 209, 214, 214, 238, 238, 267, 267, 293, 293, 296, 296, 338, 338, 349, 349, 355, 355, 369, 369, 386, 386, 386, 386, 402, 402, 437, 437, 444, 444, 476, 476, 504, 504, 514, 514, 639, 639, 654, 654, 663, 663, 724, 724, 747, 747, 965, 965, 988, 988, 1003, 1003, 1047, 1047, 1048, 1048, 1052, 1052, 1102, 1102, 1122, 1122, 1139, 1139, 1167, 1167], "q = (1, 0, 0)": [-31, -4, 13, 22, 30, 43, 46, 49, 50, 53, 57, 57, 60, 60, 61, 64, 69, 69, 72, 77, 79, 82, 88, 88, 90, 93, 94, 98, 99, 107, 107, 110, 121, 124, 129, 133, 137, 148, 153, 153, 170, 171, 190, 191, 237, 240, 240, 246, 279, 284, 294, 297, 303, 307, 318, 321, 325, 325, 329, 329, 364, 366, 410, 411, 412, 415, 433, 433, 441, 443, 443, 444, 463, 465, 485, 486, 570, 573, 578, 585, 600, 602, 715, 716, 724, 725, 770, 770, 963, 963, 1001, 1002, 1020, 1022, 1045, 1051, 1064, 1068, 1069, 1074, 1077, 1082, 1094, 1095, 1129, 1130, 1137, 1143], "q = (1/2, 1/2, 1/2)": [-27, 7, 28, 37, 43, 45, 46, 51, 53, 54, 54, 58, 61, 62, 66, 68, 69, 72, 72, 74, 78, 83, 84, 87, 95, 98, 102, 103, 107, 110, 113, 116, 125, 127, 127, 130, 137, 140, 151, 155, 185, 186, 202, 208, 218, 223, 230, 231, 258, 261, 277, 277, 293, 297, 306, 311, 336, 336, 364, 364, 367, 367, 402, 404, 418, 418, 422, 425, 442, 442, 454, 456, 470, 472, 473, 476, 541, 543, 600, 604, 650, 652, 692, 693, 727, 727, 747, 748, 978, 978, 985, 985, 1029, 1034, 1041, 1042, 1049, 1050, 1069, 1071, 1080, 1084, 1095, 1096, 1136, 1141, 1150, 1165], "q = (1, 0, 1/2)": [-25, -25, 21, 21, 37, 37, 49, 49, 53, 53, 57, 57, 59, 59, 61, 61, 68, 68, 72, 72, 79, 79, 90, 90, 94, 94, 100, 100, 103, 103, 107, 107, 120, 120, 131, 131, 141, 141, 154, 154, 170, 170, 190, 190, 239, 239, 243, 243, 282, 282, 296, 296, 305, 305, 320, 320, 325, 325, 329, 329, 365, 365, 411, 411, 414, 414, 433, 433, 442, 442, 443, 443, 464, 464, 486, 486, 571, 571, 582, 582, 601, 601, 716, 716, 725, 725, 770, 770, 963, 963, 1001, 1001, 1021, 1021, 1047, 1047, 1065, 1065, 1074, 1074, 1078, 1078, 1094, 1094, 1130, 1130, 1140, 1140], "q = (1/2, 1/2, 0)": [-12, 17, 28, 31, 37, 46, 47, 48, 52, 54, 57, 58, 61, 61, 62, 65, 69, 70, 74, 77, 83, 84, 85, 91, 93, 99, 100, 103, 106, 111, 112, 114, 122, 125, 128, 130, 138, 142, 152, 155, 185, 186, 204, 206, 219, 221, 229, 232, 256, 261, 276, 277, 295, 295, 308, 310, 335, 337, 364, 364, 366, 368, 403, 403, 417, 418, 420, 428, 442, 442, 454, 456, 471, 472, 473, 476, 541, 543, 600, 605, 650, 652, 693, 693, 727, 727, 747, 748, 978, 978, 985, 985, 1029, 1034, 1043, 1044, 1045, 1052, 1069, 1072, 1080, 1083, 1093, 1097, 1133, 1146, 1150, 1164]}, "dispersion_cm-1": {"(ζ, 0, 0)": {"ζ = 0": [-36, -21, 0, 0, 0, 27, 39, 45, 49, 50, 54, 54, 57, 60, 61, 66, 69, "…", 1122, 1124, 1139, 1140, 1164], "ζ = 1/2*": [-15, 13, 27, 40, 42, 45, 47, 47, 51, 53, 56, 57, 61, 61, 62, 68, "…", 1120, 1127, 1127, 1139, 1141], "ζ = 1": [-31, -4, 13, 22, 30, 43, 46, 49, 50, 53, 57, 57, 59, 60, 61, "…", 1095, 1129, 1130, 1137, 1143]}, "(0, ζ, 0)": {"ζ = 0": [-36, -29, 0, 0, 0, 27, 39, 42, 50, 51, 53, 54, 57, 60, 62, 66, 68, "…", 1122, 1123, 1139, 1164, 1178], "ζ = 1/3*": [-47, -39, 23, 25, 33, 43, 48, 50, 50, 53, 54, 54, 59, 60, 60, "…", 1101, 1130, 1146, 1161, 1171], "ζ = 1/2*": [-42, -38, 9, 26, 31, 40, 46, 51, 53, 56, 57, 58, 59, 60, 65, "…", 1098, 1133, 1146, 1157, 1162], "ζ = 1": [-31, -4, 13, 22, 30, 43, 46, 49, 50, 53, 57, 57, 59, 60, 61, "…", 1095, 1129, 1130, 1137, 1143]}, "(0, 0, ζ)": {"ζ = 0": [-36, -28, 0, 0, 0, 27, 39, 43, 49, 50, 54, 54, 57, 60, 61, 66, 69, "…", 1122, 1139, 1140, 1164, 1170], "ζ = 1/4*": [-35, -29, 10, 13, 20, 31, 35, 44, 47, 52, 55, 56, 57, 58, 64, "…", 1122, 1139, 1139, 1165, 1169], "ζ = 1/2": [-32, -32, 18, 18, 26, 26, 43, 43, 53, 53, 54, 54, 61, 61, 65, 65, 70, 70, 74, 74, 81, 81, 88, 88, 90, 90, 94, 94, 101, 101, "…", 1052, 1052, 1102, 1102, 1122, 1122, 1139, 1139, 1167, 1167]}}, "density_of_states": {"bin_width_cm-1": 100, "percent_of_modes": [24, 14, 10, 9, 12, 3, 4, 4, 0, 3, 11, 4], "percent_imaginary": 1.7}, "mean_frequency_cm-1": null, "zero_point_energy_meV_per_atom": null, "vibrational_entropy_J_per_K_mol_atoms": null, "isochoric_heat_capacity_J_per_K_mol_atoms": null}, "ground_state": {"method": "r²SCAN", "program": "our DFT code", "energy_above_hull_meV_per_atom": 10, "magnetic_order": "none"}, "notes_on_the_results": {"notes": ["There are imaginary modes at 6 of the 6 wavevectors that were calculated. The lowest calculated mode is 36i cm⁻¹ at Γ. It has 80% of its kinetic energy on O and 15% on Rb. O moves furthest. So the crystal would distort at 0 K, unless zero-point motion prevents it. Heat can make such a structure stable, which harmonic phonons can't show. The interpolation between the waves goes down to 47i cm⁻¹, which may be its own error.", "The sums over the modes don't count as values, since they need every mode to be real. With every imaginary mode, which is 1.7% of all, taken as a real one of the same size, the sums over the zone give a mean frequency of 414 cm⁻¹, a zero-point energy of 77.0 meV per atom, and at 298 K an entropy of 25.1 and a heat capacity of 17.7 J/(K·mol of atoms). The lowest gap in the spectrum runs from 369 to 377 cm⁻¹.", "The dispersion's lines are in the reciprocal axes of the conventional cell, and run from Γ up to the wave that doubles the primitive cell. A point with * is interpolated, which is least sure for the lowest branches, and can make a real mode imaginary. At ζ = 0 the longitudinal modes have their shift for that direction. A mode with * that lies below the lowest calculated one may be the interpolation's own error. Here the interpolation may well make the lowest modes too soft. Only the lowest and the highest modes are listed, and … stands for the rest.", "The remaining notes are on the crystal's structure and ground state.", "The crystal's relaxation moved far from the starting structure.", "The crystal lies 10 meV per atom above another structure of this formula, one built by analogy with a form of Cs₂Si₂O₅, in space group P2_1/c."]}, "run_times": {"this_property": ["Our DFT code, r²SCAN single point, 247 runs: from 10 s (36 atoms, 32 k-points) to 51 s (72 atoms, 16 k-points) on 16 vCPUs, summing to 1.9 h.", "Our DFT code, r²SCAN DFPT permittivity and Born charges with their ground state (36 atoms, 16 k-points, further k-points of its own for the field's response): 25 s on 16 vCPUs (AMD EPYC).", "phonopy, phonon spectrum and thermal properties from given force constants (36 atoms): 12 s on 4 vCPUs (AMD EPYC).", "phonopy, phonon density of states from given force constants (36 atoms): 4 s on 4 vCPUs (AMD EPYC).", "phonopy, phonon dispersion from given force constants (36 atoms): 2 s on 4 vCPUs (AMD EPYC).", "Together these used 31 vCPU-hours."]}}